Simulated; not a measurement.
{"formula": "SrBiO(AsO4)", "space_group": "P-1", "property": "effective masses", "method": {"name": "r²SCAN without spin–orbit coupling or phonons, as the bare bands' conductivity masses, averaged over each edge's carriers at 300 K", "program": "The DFT code and BoltzTraP2 26.3.1", "known_error": "Without spin–orbit coupling, masses in compounds of Tl, Pb, Bi, Po or At can be far off, and in our tests on two lead chalcogenides were about four times the measured ones or more."}, "notes": ["A carrier's mass is the harmonic mean over directions.", "The distance to the next band is the least at one k-point, among the states within 0.1 eV of the edge.", "Spin–orbit coupling on its heavy atoms can change the masses markedly.", "Coordinates of k are in the reciprocal axes of the conventional cell.", "The remaining notes are on the crystal's structure and ground state.", "With spin–orbit coupling a gap in r²SCAN is usually too narrow, so it needn't be nearer the real one than the gap without."], "structure": {"cell": {"a": 5.859, "b": 7.063, "c": 7.11, "alpha": 105.67, "beta": 110.55, "gamma": 100.45}, "sites": [["Sr", "2i", 0.1816, 0.115, 0.3287], ["Bi", "2i", 0.4087, 0.7448, 0.9646], ["As", "2i", 0.1802, 0.656, 0.3672], ["O", "2i", 0.0433, 0.226, 0.6315], ["O", "2i", 0.0533, 0.4061, 0.2003], ["O", "2i", 0.2602, 0.9941, 0.969], ["O", "2i", 0.3716, 0.6666, 0.6154], ["O", "2i", 0.3885, 0.8006, 0.3034]], "relaxed_in": "r²SCAN", "starting_structure": "a guess, made by putting other elements into another crystal's structure, and relaxing or resizing it with learned potentials"}, "values": {"electron_mass_mₑ": 0.8, "electron_masses_by_direction_mₑ": {"at 23° from [101]": 0.59, "at 6° from [11−1]": 0.72, "at 18° from [1−1−1]": 1.5}, "electron_density_of_states_mass_mₑ": 0.84, "effective_density_of_conduction_states_at_300_K_per_cm3": 1.9e+19, "conduction_bottom_at": "zone-boundary point k = (0.5, 0, −0.5)", "distance_to_the_next_conduction_band_eV": 0.65, "hole_mass_mₑ": 1.7, "hole_masses_by_direction_mₑ": {"at 10° from [1−11]": 1.2, "at 21° from [011]": 1.5, "at 18° from the normal to the bc plane": 4.5}, "hole_density_of_states_mass_mₑ": 1.8, "effective_density_of_valence_states_at_300_K_per_cm3": 6.3e+19, "valence_top_at": "zone-boundary point k = (0.5, 0, −0.5)", "distance_to_the_next_valence_band_eV": 0.42}, "ground_state": {"method": "r²SCAN", "program": "dft", "energy_above_hull_meV_per_atom": 0, "magnetic_order": "none"}, "notes_on_the_results": {"notes": ["The remaining notes are on the crystal's structure and ground state.", "Without spin–orbit coupling, a wide gap in r²SCAN of an oxide of Bi is typically within about 10% of the measured edge of absorption."]}, "run_times": {"this_property": ["r²SCAN single point with band energies, 5 runs (16 atoms, 36 k-points): from 11 s (bands at 122 k-points) to 19 s (bands at 320 k-points) on 16 vCPUs (AMD EPYC), summing to 72 s.", "BoltzTraP2, band interpolation and Boltzmann transport (16 atoms, 3 bands, 639 irreducible k-points): 11 s on 4 vCPUs (AMD EPYC).", "Together these used 20 vCPU-minutes."]}}